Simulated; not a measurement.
{"formula": "Sc3Co7B2", "space_group": "R-3m", "property": "magnetic moments under pressure", "method": {"name": "r²SCAN, from cells of slightly less and more volume with the shape and atoms relaxed, at 0 K", "program": "dft", "known_error": "In our tests of r²SCAN on three strongly magnetic metals, the net moment's fall with pressure was within 12% of the measured one in two of them, but three times too small in YFe₂, and in 29 crystals whose d ln m/d ln V was 1 or more, another meta-GGA found no magnetic order in half, and typically differed by a factor of two in the rest."}, "notes": ["The remaining notes are on the crystal's structure and ground state.", "r²SCAN puts the magnetic metals Cr, Fe and Co too low in energy beside many of their compounds, so one that has been made can seem unstable, most of all where that element is among its competing phases.", "r²SCAN can give a metal moments that are too large, or that the real one lacks, and can choose the wrong order."], "structure": {"cell": {"a": 4.901, "c": 20.701}, "sites": [["Sc", "3a", 0, 0, 0], ["Sc", "6c", 0, 0, 0.1441], ["Co", "3b", 0, 0, 0.5], ["Co", "18h", 0.1668, 0.8332, 0.2621], ["B", "6c", 0, 0, 0.332]], "relaxed_in": "r²SCAN", "starting_structure": "a calculated one from the Alexandria database"}, "values": {"log_moment_slope_with_log_volume": 1.65, "hydrostatic_bulk_modulus_GPa": 162}, "ground_state": {"method": "r²SCAN", "program": "dft", "energy_above_hull_meV_per_atom": 30, "magnetic_order": "antiferromagnetic"}, "notes_on_the_results": {"notes": ["With 2% less and more volume (steps of 0.02 in ln V), and the shape and atoms relaxed, in the same magnetic order, the pressure changes by +3.41 and −3.09 GPa, which is a bulk modulus of 162 GPa. Each 1% of volume changes a by 0.35% and c by 0.30%.", "The integral of the spin density's size, which is 0.93 μB per atom, changes by −3.36% when squeezed and by +3.24% when stretched, so d ln m/d ln V is 1.65."]}, "run_times": {"this_property": ["r²SCAN relaxation in a fixed cell, 5 runs (24 atoms, 392 k-points, spin-polarised): from 50 s (2 steps) to 1.9 min (4 steps) on 16 vCPUs (AMD EPYC), summing to 6.4 min."]}}